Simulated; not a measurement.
{"title": "HF splitting its H–F bond over HfF₄ and O, with H₂O as the proton's relay, on amorphous HfO₂ with 6.7 F per nm², at site 2", "sort": "a cation's further halogenation", "process": "chemical etching, by neutral molecules or atoms in a vacuum, with no ions, light or solvent", "equation": "*HfF₄ + *O + HF(g) + H₂O(g) → *HfF₄–F + *O–H + H₂O(g)", "notation": "A star marks an atom that is bound to the rest of the solid, a dot a dangling bond, and (g) one molecule or atom in the gas. A cation is written with every halogen that touches it, shared ones included, and without its other anions, so that isn't its valence.", "surface": "amorphous HfO₂ with 6.7 F per nm². The values are those of this slab's site 2 alone, and a glass's other sites can differ widely, even with the same formula.", "molecules": ["HF, hydrogen fluoride", "H₂O, water"], "series": [{"series": "A molecule parts over two of the surface's atoms (the etchant: HF; the surface: amorphous HfO₂ with 6.7 F per nm²; the site: 2; the cation's halogens: F₄; the atoms to which its halves are drawn: Hf and O)", "what_changes": "the proton's relay", "here": "H₂O"}, {"series": "A molecule parts over two of the surface's atoms (the etchant: HF; the proton's relay: H₂O; the cation's halogens: F₄; the atoms to which its halves are drawn: a cation and O)", "what_changes": "the surface and its site", "here": "amorphous HfO₂ with 6.7 F per nm²; site 2, Hf and O"}], "method": {"slab": "The slab was cut from a glass that the learned potential PET-MAD-S 1.6 quenched from the melt, and that r²SCAN+rVV10 relaxed to zero stress. Its lower part is held, and carries three split water molecules. That potential placed the water, and annealed the slab, and r²SCAN+rVV10 then chose among several forms. The top's F atoms took the places of the hydroxyls from four split water molecules. For this record DFT relaxed all but the 49 held atoms of the slab's 97 (Hf₂₈H₆O₅₅F₈), in a periodic cell of 11.05 by 10.82 Å at 92° (1.19 nm²) that is 27.5 Å high.", "dft": "Plane-wave PAW DFT, with a cutoff of 570 eV (around which the plane waves fade out), the Γ point alone, Gaussian smearing of 0.01 eV and a dipole correction. Each gas is one molecule in a box, at the same cutoff. Structures were converged on r²SCAN+rVV10's own forces, to 0.03 eV/Å unless a doubt says otherwise, by our optimiser, in which a learned potential only chooses the next point. Each energy is then a single point with a search for lower electronic states, magnetic ones included. The values in HSE06-D3(BJ), rev-vdW-DF2, RPBE and ωB97M-V are such single points on r²SCAN+rVV10's structures, and not those methods' own minima or saddles. RPBE has no dispersion term, so can put a state that dispersion binds, as it does a large adsorbed molecule, far too high.", "search": "Paths were searched with the potential PET-MAD (PET-MAD-S 1.6, learned from r²SCAN without spin), with D3(BJ) added. From 4 choices of reacting atoms it relaxed 158 poses with the bonds half made, tried to climb from 26 of them to saddles, and drove the bonds from 16 other starts, and found 29 paths, repeats included. The choices were of these sorts: over two bonded atoms; over two atoms that aren't bonded. 10 of the lowest paths were then tried in DFT. The record gives one that runs downhill from the gas if there is one, and otherwise the lowest, preferring those without side reactions. Each saddle has a negative curvature in DFT, and was followed down on both sides. A lower path, or another reaction altogether, may exist. Any barrier between the gas and the path's start wasn't searched for in DFT. Beside those counts, a second search from 37 new starts, with another learned potential, offered DFT two further paths. The lowest product was also sought by a second search, from new starts.", "zero_point_terms": "They are harmonic, from the vibrations of 10 atoms at and around the reacting bonds, with all the others held.", "warnings": "The optimiser's points go through the program's interface for dynamics, which can warn of a trajectory's energy whenever the search jumps to an unrelated structure. A real change of electronic state at a given structure shows against its single point, and is then listed as a doubt."}, "known_errors": ["This sort of step hasn't been checked against measurements. Where 17 saddles from the same search were set against experiments, mostly for small molecules on silicon and metals, r²SCAN+rVV10's energy from the gas was off by 0.38 eV on average (70% of their mean size), and too low in 16.", "In a random 44 steps with a whole barrier, a harder search from another seed moved that by a mean 0.04 eV (3%), and lowered no highest saddle by over 0.05 eV, but in two it found only a barrier 0.3 or 0.5 eV (5 or 48%) higher. Of eight with a partial or stray path, it lowered one by 1.05 eV (75% of those barriers' mean). Of 11 with no barrier, it gave a saddle in one. ", "Energies are electronic ones, extrapolated to no smearing, with no zero-point, thermal or entropy terms and no spin–orbit coupling. They hold for this slab and coverage, and the slab's size wasn't varied for this case."], "doubts": ["This is one patch of 1.2 nm² of one glass, whose sites differ from each other and from other patches'.", "Some of these results are doubtful; see the notes after them."], "reacting_bonds": {"mechanism_searched": "The molecule's F goes to Hf. Its H goes to O. The proton goes by way of H₂O, which takes it and gives up one of its own.", "site_and_mechanism": "over two atoms that aren't bonded", "bonds_to_form": ["Hf74–F98", "O100–H99", "O75–H101"], "bonds_to_break": ["F98–H99", "O100–H101"]}, "outcome": "One saddle was found on the path. The step's largest rise is from the path's end to the products apart. The reacting atom loses a halogen on the way, so the path doesn't end in the named product.", "values": [{"quantity": "barrier, for a later part of the step, on a path to another product", "definition": "The energy of the saddle less that of the adsorbed complex. The path itself starts 0.14 eV above the latter, and no barrier between those two was calculated.", "eV": {"r²SCAN+rVV10": 0.29, "HSE06-D3(BJ)": 0.23, "rev-vdW-DF2": 0.21, "RPBE": -0.12, "ωB97M-V": 0.34}, "agreement": "The slab's 4 methods with dispersion span 0.13 eV, or 45% of r²SCAN+rVV10's value. RPBE, without dispersion, has the opposite sign to r²SCAN+rVV10.", "zero_point_term_to_add_eV": {"r²SCAN+rVV10": 0.04}}, {"quantity": "saddle's energy from the gas, for a later part of the step, on a path to another product", "definition": "The energy of the saddle less that of the reactants apart. It's negative where the saddle lies below the gas's level.", "eV": {"r²SCAN+rVV10": -1.8, "HSE06-D3(BJ)": -1.61, "rev-vdW-DF2": -1.52, "RPBE": -0.75, "ωB97M-V": -1.54}, "agreement": "The slab's 4 methods with dispersion agree on the sign, and span 0.28 eV, or 16% of r²SCAN+rVV10's value. RPBE, without dispersion, has the same sign as r²SCAN+rVV10.", "zero_point_term_to_add_eV": {"r²SCAN+rVV10": 0.2}}, {"quantity": "reverse barrier, for a part of the step, with further reactions", "definition": "The energy of the saddle less that of the path's end. It isn't that of the equation as written, since other bonds have changed too (in the path's end, Hf74–F82 and Hf74–F95 parted).", "eV": {"r²SCAN+rVV10": 0.3, "HSE06-D3(BJ)": 0.36, "rev-vdW-DF2": 0.26, "RPBE": 0.37, "ωB97M-V": 0.33}, "agreement": "The slab's 4 methods with dispersion span 0.10 eV, or 33% of r²SCAN+rVV10's value.", "zero_point_term_to_add_eV": {"r²SCAN+rVV10": -0.01}}, {"quantity": "largest rise, with further reactions", "definition": "Each method's own largest rise from one state to a later one, between the reactants and the products, among the states that it calculated. In r²SCAN+rVV10 it's from the path's end to the products apart. It isn't that of the equation as written, since other bonds have changed too (in the surface after the step, Hf74–F77 parted; in the path's end, Hf74–F82 and Hf74–F95 parted).", "eV": {"r²SCAN+rVV10": 0.64, "HSE06-D3(BJ)": 0.6, "rev-vdW-DF2": 0.58, "RPBE": 0.24, "ωB97M-V": 0.54}, "agreement": "The slab's 4 methods with dispersion span 0.10 eV, or 16% of r²SCAN+rVV10's value.", "zero_point_term_to_add_eV": {"r²SCAN+rVV10": -0.09}}, {"quantity": "adsorption energy", "definition": "The energy of the adsorbed complex less that of the reactants apart. It's negative where the gas binds, before it reacts. Only places near the reacting sites were searched.", "eV": {"r²SCAN+rVV10": -2.09, "HSE06-D3(BJ)": -1.85, "rev-vdW-DF2": -1.73, "RPBE": -0.63, "ωB97M-V": -1.89}, "agreement": "The slab's 4 methods with dispersion agree on the sign, and span 0.36 eV, or 17% of r²SCAN+rVV10's value. RPBE, without dispersion, has the same sign as r²SCAN+rVV10.", "zero_point_term_to_add_eV": {"r²SCAN+rVV10": 0.17}}, {"quantity": "reaction energy, with further reactions", "definition": "The energy of the products apart less that of the reactants apart. It's negative where the step releases energy. The surface after was relaxed from this path's end, and may not be in its lowest form. It isn't that of the equation as written, since other bonds have changed too (in the surface after the step, Hf74–F77 parted).", "eV": {"r²SCAN+rVV10": -1.46, "HSE06-D3(BJ)": -1.37, "rev-vdW-DF2": -1.2, "RPBE": -0.87, "ωB97M-V": -1.35}, "agreement": "The slab's 4 methods with dispersion agree on the sign, and span 0.26 eV, or 18% of r²SCAN+rVV10's value. RPBE, without dispersion, has the same sign as r²SCAN+rVV10.", "zero_point_term_to_add_eV": {"r²SCAN+rVV10": 0.12}}, {"quantity": "reaction energy before anything leaves, with further reactions", "definition": "The energy of the path's end less that of the reactants apart. It isn't that of the equation as written, since other bonds have changed too (in the path's end, Hf74–F82 and Hf74–F95 parted).", "eV": {"r²SCAN+rVV10": -2.1, "HSE06-D3(BJ)": -1.97, "rev-vdW-DF2": -1.78, "RPBE": -1.11, "ωB97M-V": -1.88}, "agreement": "The slab's 4 methods with dispersion agree on the sign, and span 0.32 eV, or 15% of r²SCAN+rVV10's value. RPBE, without dispersion, has the same sign as r²SCAN+rVV10.", "zero_point_term_to_add_eV": {"r²SCAN+rVV10": 0.21}}, {"quantity": "desorption energy of what leaves, with further reactions", "definition": "The energy of the products apart less that of the path's end. It includes the surface's relaxation afterwards, and no barrier to it was searched for. It isn't that of the equation as written, since other bonds have changed too (in the surface after the step, Hf74–F77 parted; in the path's end, Hf74–F82 and Hf74–F95 parted).", "eV": {"r²SCAN+rVV10": 0.64, "HSE06-D3(BJ)": 0.6, "rev-vdW-DF2": 0.58, "RPBE": 0.24, "ωB97M-V": 0.53}, "agreement": "The slab's 4 methods with dispersion agree on the sign, and span 0.11 eV, or 17% of r²SCAN+rVV10's value. RPBE, without dispersion, has the same sign as r²SCAN+rVV10.", "zero_point_term_to_add_eV": {"r²SCAN+rVV10": -0.09}}], "notes": ["In the potential, 6 of the 29 paths that were found reached the product with no saddle.", "No rate is given, since the barrier or the vibrations that were calculated don't support one."], "states": {"about": "All of these are r²SCAN+rVV10's, unless a key names another method. An atom's number is its place in the cell, and a bonded neighbour is any atom within about 1.3 times the sum of the covalent radii, which at a saddle can be a mere contact. Energies count from the surface before the step, with any arriving gas far away. An imaginary wavenumber is from DFT's curvature along a direction that the optimiser's model gave, so its size is a lower limit. Stiff vibrations are the harmonic ones above 1300 cm⁻¹, of the atoms around the reacting bonds alone. A slab's gap and edges are those of the whole thin slab at its k-points, surface states and underside included, so they aren't the material's own. Where a molecule has no bound empty level, its LUMO is a state of its box. The dipole is the whole cell's, and is positive where its positive end is on top.", "in_order": [{"state": "the surface before the step", "is": "a minimum", "bonded_neighbours_Å": {"Hf74": "O51 1.96, O66 2.03, O58 2.03, F82 2.16, F72 2.18, F95 2.25, F77 2.43", "O75": "Hf60 2.12, Hf64 2.15, Hf79 2.16"}, "bader_charges_e": {"Hf74": 2.78, "O75": -1.35}, "gap_eV": {"r²SCAN+rVV10": 4.34, "HSE06-D3(BJ)": 5.45}, "band_edges_from_the_vacuum_eV": {"r²SCAN+rVV10": {"highest_filled": -7.09, "lowest_empty": -2.74}, "HSE06-D3(BJ)": {"highest_filled": -7.78, "lowest_empty": -2.34}}, "dipole_e_Å": -0.4}, {"state": "the first arriving gas", "is": "a molecule of HF", "lengths_Å": {"F98–H99": 0.92}, "stiff_vibrations_per_cm": [4095], "bonded_neighbours_Å": {"F98": "H99 0.92", "H99": "F98 0.92"}, "bader_charges_e": {"F98": -0.72, "H99": 0.72}, "homo_lumo_gap_eV": {"r²SCAN+rVV10": 9.73, "HSE06-D3(BJ)": 10.74}}, {"state": "the second arriving gas", "is": "a molecule of H₂O", "lengths_Å": {"O100–H101": 0.96}, "stiff_vibrations_per_cm": [1643, 3811, 3912], "bonded_neighbours_Å": {"O100": "H101 0.96, H102 0.96", "H101": "O100 0.96"}, "bader_charges_e": {"O100": -1.14, "H101": 0.57}, "homo_lumo_gap_eV": {"r²SCAN+rVV10": 7.22, "HSE06-D3(BJ)": 7.97}}, {"state": "the adsorbed complex", "is": "a minimum off the path, the lowest that was found with the gas whole, which may lie at another site", "energy_eV": -2.09, "lengths_Å": {"O100–H99": 2.53, "F98–H99": 1.08, "O100–H101": 1.01, "F98–Hf74": 2.16, "O100–Hf73": 2.26}, "stiff_vibrations_per_cm": [1624, 1703, 2938, 3716], "bonded_neighbours_Å": {"Hf73": "O59 2.01, O63 2.05, O76 2.06, O66 2.21, O100 2.26, O67 2.40, F77 2.08", "Hf74": "O51 1.97, O66 2.03, O58 2.11, F98 2.16, F82 2.17, F72 2.17, F95 2.20", "F98": "H99 1.08, Hf74 2.16", "H99": "F98 1.08, F77 1.23", "O100": "H102 0.97, H101 1.01, Hf73 2.26", "H101": "O100 1.01"}, "bader_charges_e": {"Hf73": 2.75, "Hf74": 2.8, "F98": -0.76, "H99": 0.74, "O100": -1.27, "H101": 0.64, "sum over the atoms from the gas": -0.01}, "gap_eV": {"r²SCAN+rVV10": 4.35, "HSE06-D3(BJ)": 5.46}, "dipole_e_Å": -0.5, "other_bonds_since_the_reactants": "Hf73–O100 and F77–H99 formed, and Hf74–F77 parted"}, {"state": "the path's start", "is": "a minimum", "energy_eV": -1.96, "lengths_Å": {"Hf74–F98": 2.02, "O100–H99": 1.04, "O75–H101": 3.2, "F98–H99": 1.42, "O100–H101": 1.01}, "other_bonds_since_the_reactants": "Hf74–F82 and Hf74–F95 parted"}, {"state": "the saddle", "is": "a saddle", "energy_eV": -1.8, "lengths_Å": {"Hf74–F98": 1.97, "O100–H99": 1.0, "O75–H101": 2.06, "F98–H99": 1.64, "O100–H101": 0.99}, "angles_deg": {"H99–F98–Hf74": 120, "F98–H99–O100": 144, "H101–O100–H99": 103, "O100–H101–O75": 142}, "imaginary_wavenumber_per_cm": 124, "stiff_vibrations_per_cm": [1405, 1654, 1715, 2445, 3175, 3428], "bonded_neighbours_Å": {"Hf74": "O66 1.95, O51 1.99, O58 2.03, F98 1.97, F72 2.14, F77 2.52", "O75": "Hf60 2.16, Hf64 2.21, Hf79 2.26", "F98": "Hf74 1.97", "H99": "O100 1.00", "O100": "H101 0.99, H99 1.00, H102 1.05", "H101": "O100 0.99"}, "bader_charges_e": {"Hf74": 2.76, "O75": -1.39, "F98": -0.74, "H99": 0.69, "O100": -1.2, "H101": 0.65}, "gap_eV": {"r²SCAN+rVV10": 4.39, "HSE06-D3(BJ)": 5.49}, "dipole_e_Å": -0.48, "other_bonds_since_the_reactants": "Hf74–F82 and Hf74–F95 parted"}, {"state": "the path's end", "is": "a minimum", "energy_eV": -2.1, "lengths_Å": {"Hf74–F98": 1.91, "O100–H99": 0.97, "O75–H101": 1.03, "F98–H99": 2.69, "O100–H101": 1.54}, "stiff_vibrations_per_cm": [1324, 1652, 2531, 3685, 3748], "bonded_neighbours_Å": {"Hf74": "F98 1.91, F72 2.17, F77 2.51, O66 1.98, O51 2.03, O58 2.05", "O75": "H101 1.03, Hf60 2.21, Hf79 2.33, Hf64 2.38", "F98": "Hf74 1.91", "H99": "O100 0.97", "O100": "H99 0.97, H102 0.97", "H101": "O75 1.03"}, "bader_charges_e": {"Hf74": 2.77, "O75": -1.38, "F98": -0.71, "H99": 0.62, "O100": -1.19, "H101": 0.64}, "gap_eV": {"r²SCAN+rVV10": 4.53, "HSE06-D3(BJ)": 5.65}, "dipole_e_Å": -0.77, "other_bonds_since_the_reactants": "Hf74–F82 and Hf74–F95 parted"}, {"state": "the surface after the step", "is": "a minimum", "lengths_Å": {"Hf74–F98": 1.9, "O75–H101": 0.97}, "stiff_vibrations_per_cm": [3708], "bonded_neighbours_Å": {"Hf74": "F98 1.90, F72 2.21, F95 2.29, F82 2.30, O66 2.05, O51 2.08, O58 2.10", "O75": "H101 0.97, Hf60 2.18, Hf79 2.31, Hf64 2.47", "F98": "Hf74 1.90", "H101": "O75 0.97"}, "bader_charges_e": {"Hf74": 2.81, "O75": -1.33, "F98": -0.7, "H101": 0.62}, "gap_eV": {"r²SCAN+rVV10": 4.61, "HSE06-D3(BJ)": 5.72}, "band_edges_from_the_vacuum_eV": {"r²SCAN+rVV10": {"highest_filled": -8.05, "lowest_empty": -3.43}, "HSE06-D3(BJ)": {"highest_filled": -8.79, "lowest_empty": -3.07}}, "dipole_e_Å": -0.87, "other_bonds_since_the_reactants": "Hf74–F77 parted"}, {"state": "the leaving gas", "is": "a molecule of H₂O", "lengths_Å": {"O100–H99": 0.96}, "stiff_vibrations_per_cm": [1641, 3812, 3913], "bonded_neighbours_Å": {"H99": "O100 0.96", "O100": "H102 0.96, H99 0.96"}, "bader_charges_e": {"H99": 0.57, "O100": -1.14}, "homo_lumo_gap_eV": {"r²SCAN+rVV10": 7.22, "HSE06-D3(BJ)": 7.97}}]}, "structures": {"about": "Positions in Å of the reacting groups and the atoms that hold them, with the vacuum along +z. The minima and saddles are r²SCAN+rVV10's. The slab is periodic in its plane, so two bonded atoms may be printed a cell apart.", "the path's start": "O51 3.78 2.74 14.68; O58 4.46 0.14 14.61; Hf60 -0.28 1.07 13.99; Hf64 2.53 -0.72 14.75; O66 6.54 1.94 15.07; F72 5.14 3.65 16.70; Hf74 4.85 1.61 15.96; O75 1.53 1.19 15.08; F77 6.56 -0.02 16.64; Hf79 1.90 3.32 15.14; F82 3.15 -0.28 16.67; F98 4.74 1.45 17.97; H99 3.49 1.22 18.61; O100 2.47 1.06 18.65; H101 2.18 1.88 18.14; H102 2.42 0.33 17.97", "the saddle": "O51 3.78 2.79 14.64; O58 4.42 0.21 14.64; Hf60 -0.25 1.07 14.01; Hf64 2.56 -0.76 14.71; O66 6.59 1.98 15.08; F72 5.15 3.68 16.74; Hf74 4.86 1.72 15.93; O75 1.55 1.15 15.21; F77 6.60 0.06 16.68; Hf79 1.91 3.37 15.17; F82 3.20 -0.88 16.64; F98 4.37 1.33 17.80; H99 2.79 1.16 18.21; O100 1.97 0.62 18.04; H101 1.55 1.09 17.27; H102 2.41 -0.20 17.56", "the path's end": "O51 3.73 2.76 14.64; O58 4.42 0.19 14.59; Hf60 -0.31 1.08 13.99; Hf64 2.60 -0.84 14.72; O66 6.56 1.95 15.08; F72 5.17 3.68 16.65; Hf74 4.81 1.66 15.96; O75 1.48 1.18 15.30; F77 6.55 -0.02 16.64; Hf79 1.92 3.46 15.18; F82 3.17 -0.64 16.59; F98 4.46 1.39 17.82; H99 1.80 1.54 18.14; O100 1.27 0.78 17.84; H101 1.33 1.01 16.31; H102 1.88 0.04 17.88"}, "notes_on_the_results": {"doubts": ["At the path's start F98–H99 parted already. No saddle was located for that, and one may lie higher.", "By the path's end, Hf74–F82 and Hf74–F95 parted too. The equation doesn't show that, and the energies include it.", "By the surface after the step, Hf74–F77 parted too. The equation doesn't show that, and the energies include it.", "One of the potential's lowest adsorbed complexes reacted as DFT relaxed it, by this step or another, so there may be a way with no barrier."]}, "run_times": ["search for the step's paths with the learned potential PET-MAD and D3(BJ) (102 atoms): 3,111 s on 16 vCPUs (AMD EPYC).", "starts for a second search with the learned potential PET-MAD and D3(BJ) (102 atoms): 542 s on 8 vCPUs (AMD EPYC).", "searches for saddles and their ends with a learned potential, and not DFT (102 atoms): 86 s on one shared H100.", "single points on a second search's paths with the learned potential PET-MAD and D3(BJ) (102 atoms): 302 s on 4 vCPUs (AMD EPYC).", "r²SCAN+rVV10 relaxation, with the learned potential PET-MAD choosing the steps, 6 runs (97 to 102 atoms): 46 to 230 s each on 16 vCPUs (AMD EPYC, Intel Xeon).", "r²SCAN+rVV10 single point, with a search for lower electronic states, 9 runs (97 to 102 atoms): 108 to 260 s each on 16 vCPUs (AMD EPYC, Intel Xeon).", "r²SCAN+rVV10 relaxation of a molecule in the DFT code, with the learned potential PET-MAD choosing the steps, 3 runs (2 to 3 atoms): 11 to 38 s each on 8 vCPUs (AMD EPYC, Intel Xeon).", "r²SCAN+rVV10 single point of a molecule in the DFT code, with a search for lower electronic states, 3 runs (2 to 3 atoms): 12 to 22 s each on 8 vCPUs (AMD EPYC, Intel Xeon).", "r²SCAN+rVV10 search for saddles and their ends in the DFT code, with the learned potential PET-MAD choosing the steps (102 atoms): 4,751 s on 16 vCPUs (AMD EPYC).", "search for the lowest product with the learned potential PET-MAD and D3(BJ), 2 runs (99 to 102 atoms): 307 to 408 s each on 16 vCPUs (AMD EPYC).", "first guesses at the step's saddles with the learned potential PET-MAD and D3(BJ) (99 atoms): 274 s on 16 vCPUs (Intel Xeon).", "relaxations with a learned potential, and not DFT (99 atoms): 37 s on one shared H100.", "checks of the proposed structures with the learned potential PET-MAD and D3(BJ) (99 atoms): 26 s on 8 vCPUs (AMD EPYC).", "rev-vdW-DF2 single point of a molecule in the DFT code, with a search for lower electronic states, 3 runs (2 to 3 atoms): 9 to 13 s each on 8 vCPUs (AMD EPYC, Intel Xeon).", "RPBE single point of a molecule in the DFT code, with a search for lower electronic states, 3 runs (2 to 3 atoms): 6 to 7 s each on 8 vCPUs (AMD EPYC, Intel Xeon).", "HSE06-D3(BJ) single point of a molecule in the DFT code, with a search for lower electronic states, 3 runs (2 to 3 atoms): 12 to 48 s each on 8 vCPUs (AMD EPYC, Intel Xeon).", "ωB97M-V single point of a molecule in the DFT code, with a search for lower electronic states, 3 runs (2 to 3 atoms): 30 to 58 s each on 8 vCPUs (AMD EPYC, Intel Xeon).", "rev-vdW-DF2 single point, with a search for lower electronic states (97 atoms): 52 s on 16 vCPUs (AMD EPYC).", "RPBE single point, with a search for lower electronic states (97 atoms): 70 s on 16 vCPUs (Intel Xeon).", "HSE06-D3(BJ) single point, with a search for lower electronic states (97 atoms): 23 s on one H200.", "ωB97M-V single point, with a search for lower electronic states (97 atoms): 41 s on one H200.", "rev-vdW-DF2 single points on 4 structures in the DFT code, with a search for lower electronic states (102 atoms): 272 s on 16 vCPUs (AMD EPYC).", "RPBE single points on 4 structures in the DFT code, with a search for lower electronic states (102 atoms): 328 s on 16 vCPUs (Intel Xeon).", "HSE06-D3(BJ) single points on 4 structures in the DFT code, with a search for lower electronic states (102 atoms): 64 s on one H200.", "ωB97M-V single points on 4 structures in the DFT code, with a search for lower electronic states (102 atoms): 159 s on one H200.", "r²SCAN+rVV10 force constants by finite differences in the DFT code, 5 runs (97 to 102 atoms): 325 to 921 s each on 16 vCPUs (AMD EPYC, Intel Xeon).", "r²SCAN+rVV10 force constants by finite differences in the DFT code, 3 runs (2 to 3 atoms): 25 to 66 s each on 8 vCPUs (AMD EPYC)."]}